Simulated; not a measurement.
{"formula": "TaNb3V4O20", "space_group": "Pm", "property": "band gap", "method": {"name": "HSE06, without phonons or spin–orbit coupling, but for the values that name the coupling", "program": "dft", "known_error": "In our tests on 25 oxides of early transition metals to which it gave 2 to 4 eV, HSE06 missed the measured gap, mostly an edge of absorption, by 0.4 eV on average, and was usually too wide."}, "notes": ["The change that spin–orbit coupling makes to the gap is from HSE06 made self-consistent with it.", "Coordinates of k are in the reciprocal axes of the conventional cell."], "structure": {"cell": {"a": 6.979, "b": 5.555, "c": 11.901, "beta": 90.07}, "sites": [["Ta", "1a", -0.0009, 0, 0.0021], ["Nb", "1a", 0.1835, 0, 0.5017], ["Nb", "1b", 0.4964, 0.5, 0.384], ["Nb", "1b", 0.6854, 0.5, 0.8844], ["V", "1a", 0.3687, 0, 0.7888], ["V", "1a", 0.8095, 0, 0.2883], ["V", "1b", 0.3103, 0.5, 0.0967], ["V", "1b", 0.869, 0.5, 0.5969], ["O", "1a", 0.0158, 0, 0.3663], ["O", "1a", 0.1601, 0, 0.8655], ["O", "1a", 0.3123, 0, 0.6467], ["O", "1a", 0.8681, 0, 0.1472], ["O", "1b", 0.3666, 0.5, 0.2377], ["O", "1b", 0.5166, 0.5, 0.0204], ["O", "1b", 0.6618, 0.5, 0.5191], ["O", "1b", 0.8104, 0.5, 0.7382], ["O", "2c", 0.1817, 0.2502, 0.0658], ["O", "2c", 0.339, 0.2501, 0.4422], ["O", "2c", 0.4958, 0.2486, 0.8198], ["O", "2c", 0.6811, 0.2489, 0.3185], ["O", "2c", 0.839, 0.2501, 0.943], ["O", "2c", 0.997, 0.2513, 0.5667]], "relaxed_in": "r²SCAN", "starting_structure": "a calculated one from the Materials Project"}, "values": {"band_gap_eV": 3.33, "gap_type": "indirect", "valence_top_at": "zone-boundary point k = (0.5, 0, −0.5)", "conduction_bottom_at": "Γ", "least_direct_gap_eV": 3.37, "least_direct_gap_at": "Γ", "band_gap_with_spin_orbit_eV": 3.32, "least_direct_gap_with_spin_orbit_eV": 3.36}, "ground_state": {"method": "r²SCAN", "program": "dft", "energy_above_hull_meV_per_atom": 0, "band_gap_eV": 2.38, "band_gap_with_spin_orbit_eV": 2.37, "magnetic_order": "none"}, "run_times": {"this_property": ["HSE06 single point with band energies (28 atoms, 24 k-points, bands at 5 k-points): 52 s on 16 vCPUs (AMD EPYC).", "HSE06 single point with band energies (28 atoms, 8 k-points, bands at 1 k-point): 30 s on 16 vCPUs (AMD EPYC).", "HSE06+SOC single point with band energies (28 atoms, 8 k-points, bands at 1 k-point): 61 s on 32 vCPUs (AMD EPYC).", "Together these used 54 vCPU-minutes."]}}